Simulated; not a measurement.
{"film": "amorphous In–Ga–Zn oxide (In:Ga:Zn = 2:1:3)", "defect": "none", "method": "Plane-wave PAW DFT in VASP 6.6.1, with the potentials In_d, Ga_d_GW, Zn, O and H, at 450 eV, in a periodic amorphous cell of about 72 metal atoms, made self-consistent at the one k-point (¼, ¼, ¼). Each run begins with a rough one in PBEsol, which in a charged cell gives a BRMIX warning, as it starts from neutral atoms. Every run is a single point at a structure that r²SCAN relaxed in our DFT code, in a cell that a learned potential had quenched. r²SCAN and LAK are meta-GGAs, and HSE06 is a screened hybrid. A shift is a core electron's binding energy, as XPS sees it, less its element's mean in the perfect cell. An initial-state shift has no hole, and is that of the depth of r²SCAN's 1s level, for the metals too. A shift with the hole comes from the cost in total energy of taking an electron from one atom's O 1s, In 3d, Ga 2p or Zn 2p shell and out of the cell, while the valence electrons relax, without spin, and the atoms and the other core electrons are held. That cost less the 1s level's depth is set against its mean over eight O, or two atoms of that metal, drawn at random from the perfect cell, and the difference is added to the initial-state shift. So a cell's drawn atoms of one element have the same mean shift in every method, and the methods' agreement on the metals is partly by construction. The crystals were relaxed in r²SCAN in VASP, and then run likewise. In, Ga and Zn count as bonded to O within 2.65, 2.35 and 2.5 Å, and to H within 2.45, 2.2 and 2.25, and H to O within 1.3.", "film's_making": "The film is modelled by 7 cubic, periodic and stoichiometric cells of 162 atoms, with no surface and no hydrogen of their own. A learned potential cooled each from a melt, at 10 K/ps from 1,900 to 700 K, at no pressure. 3 more of this film's cells were dropped for beginning to crystallise. r²SCAN relaxed the cells to zero pressure, though a cube keeps a shear stress of about 1 GPa, and aged them: it put a vacancy (neutral, and +2) or a proton at each O, or a hydride beside each metal atom, relaxed, undid that and relaxed again, and kept any form that was over 0.04 eV lower with no O–O or metal–metal bond. A wider search can still find lower ones. A sputtered or ALD film isn't made so, and its structure may differ.", "known_errors": "An initial-state shift can have the wrong sign beside a defect: in our first 450 or so defects, r²SCAN's hole added 0.4 to 1.0 eV at a hydroxyl, and took 0.3 to 1.0 eV from a metal with trapped electrons, 0.2 ± 0.1 from a hydride's metal and 0.1 ± 0.2 from an O beside a vacancy. Beside a charged defect that was alone, with no free carriers, the shifts would be roughly 0.2 eV higher for each positive charge and lower for each negative one, which can be 100% of them, and that isn't added. The few drawn atoms leave the zero of the shifts with a hole unsure by about 0.04 eV, or 8% of a shift of 0.5 eV. In five defects' cells, a cutoff of 600 eV or four k-points moved r²SCAN's shifts by at most 0.01 eV, or 2% of their mean size. Between gases, such shifts were within about 5% of those of PySCF with all electrons, though each metal had only two or three gases. No larger cell was tried, and no second code has repeated a film.", "lab_check": "Against hydroxyls' measured O 1s shifts in eight crystalline hydroxides and oxyhydroxides, r²SCAN's were 14% (0.16 eV) off on average, mostly too small, which passes our bar of 25%. LAK's and HSE06's were 12% off. In amorphous InGaZnO₄, ZnGa₂O₄ and ZnAl₂O₄, seven separations of O 1s from a metal's line, less the same in that metal's own oxide, were 92% (0.23 eV) off in r²SCAN, which misses that bar, though the sources themselves scatter by 0.1 to 0.3 eV. The shifts of metal–metal bonds in GaSe and InSe had the right sign and were 33% too small, but are too few for a test. No shift at a vacancy or a hydride was checked.", "series": "XPS shifts: perfect cells of amorphous In–Ga–Zn oxide (In:Ga:Zn = 2:1:3)", "cell": {"name": "cell 1", "atoms": "In24 Ga12 Zn36 O90", "side_Å": 12.56, "film's_density_g/cm³": 6.06}, "atoms": [{"line": "In 3d of atom 16", "neighbours": "O at 2.12, 2.17, 2.18, 2.19, 2.31, 2.31 and 2.52 Å; nearest metal Zn at 2.94 Å", "initial-state_shift_in_r²SCAN_eV": -0.25, "shift_with_the_hole_eV": {"r²SCAN": -0.23, "LAK": -0.23, "HSE06": -0.25}}, {"line": "In 3d of atom 21", "neighbours": "O at 2.09, 2.13, 2.19, 2.22, 2.33 and 2.36 Å; nearest metal Ga at 3.24 Å", "initial-state_shift_in_r²SCAN_eV": 0.1, "shift_with_the_hole_eV": {"r²SCAN": 0.08, "LAK": 0.08, "HSE06": 0.1}}, {"line": "Ga 2p of atom 24", "neighbours": "O at 1.82, 1.86, 1.87 and 1.88 Å; nearest metal Ga at 2.74 Å", "initial-state_shift_in_r²SCAN_eV": 0.09, "shift_with_the_hole_eV": {"r²SCAN": 0.1, "LAK": 0.08, "HSE06": 0.09}}, {"line": "Ga 2p of atom 29", "neighbours": "O at 1.86, 1.91, 1.96, 1.99 and 2.02 Å; nearest metal Ga at 2.94 Å", "initial-state_shift_in_r²SCAN_eV": 0.04, "shift_with_the_hole_eV": {"r²SCAN": 0.03, "LAK": 0.04, "HSE06": 0.03}}, {"line": "Zn 2p of atom 48", "neighbours": "O at 1.89, 1.90, 1.98 and 2.16 Å; nearest metal Zn at 3.00 Å", "initial-state_shift_in_r²SCAN_eV": -0.09, "shift_with_the_hole_eV": {"r²SCAN": -0.04, "LAK": -0.04, "HSE06": -0.05}}, {"line": "Zn 2p of atom 66", "neighbours": "O at 1.96, 1.97, 1.97 and 1.98 Å; nearest metal Zn at 2.72 Å", "initial-state_shift_in_r²SCAN_eV": 0.16, "shift_with_the_hole_eV": {"r²SCAN": 0.12, "LAK": 0.12, "HSE06": 0.13}}, {"line": "O 1s of atom 86", "neighbours_(and_how_many_O_each_metal_has)": "Zn at 1.94 Å (4 O), In at 2.10 Å (6 O), In at 2.13 Å (6 O), In at 2.32 Å (6 O)", "initial-state_shift_in_r²SCAN_eV": -0.29, "shift_with_the_hole_eV": {"r²SCAN": -0.3, "LAK": -0.3, "HSE06": -0.3}}, {"line": "O 1s of atom 99", "neighbours_(and_how_many_O_each_metal_has)": "Zn at 1.90 Å (4 O), Zn at 1.92 Å (5 O), In at 2.17 Å (6 O), Zn at 2.50 Å (5 O)", "initial-state_shift_in_r²SCAN_eV": -1.02, "shift_with_the_hole_eV": {"r²SCAN": -1.12, "LAK": -1.17, "HSE06": -1.18}}, {"line": "O 1s of atom 131", "neighbours_(and_how_many_O_each_metal_has)": "Ga at 1.86 Å (4 O), Ga at 1.96 Å (5 O), In at 2.24 Å (6 O), Ga at 2.33 Å (5 O)", "initial-state_shift_in_r²SCAN_eV": 0.38, "shift_with_the_hole_eV": {"r²SCAN": 0.46, "LAK": 0.49, "HSE06": 0.5}}, {"line": "O 1s of atom 137", "neighbours_(and_how_many_O_each_metal_has)": "Ga at 1.85 Å (4 O), Ga at 1.86 Å (5 O), Zn at 1.91 Å (4 O)", "initial-state_shift_in_r²SCAN_eV": 0.23, "shift_with_the_hole_eV": {"r²SCAN": 0.53, "LAK": 0.54, "HSE06": 0.55}}, {"line": "O 1s of atom 141", "neighbours_(and_how_many_O_each_metal_has)": "Ga at 1.90 Å (5 O), Zn at 1.99 Å (4 O), Zn at 2.03 Å (4 O), In at 2.61 Å (6 O)", "initial-state_shift_in_r²SCAN_eV": 0.13, "shift_with_the_hole_eV": {"r²SCAN": 0.09, "LAK": 0.09, "HSE06": 0.08}}, {"line": "O 1s of atom 148", "neighbours_(and_how_many_O_each_metal_has)": "Zn at 1.96 Å (4 O), In at 2.17 Å (6 O), In at 2.20 Å (6 O), In at 2.22 Å (6 O)", "initial-state_shift_in_r²SCAN_eV": 0.27, "shift_with_the_hole_eV": {"r²SCAN": 0.18, "LAK": 0.19, "HSE06": 0.21}}, {"line": "O 1s of atom 151", "neighbours_(and_how_many_O_each_metal_has)": "Ga at 1.89 Å (5 O), Zn at 1.96 Å (4 O), Zn at 2.02 Å (4 O)", "initial-state_shift_in_r²SCAN_eV": 0.17, "shift_with_the_hole_eV": {"r²SCAN": 0.16, "LAK": 0.17, "HSE06": 0.16}}, {"line": "O 1s of atom 159", "neighbours_(and_how_many_O_each_metal_has)": "Zn at 2.01 Å (4 O), In at 2.19 Å (6 O), In at 2.21 Å (6 O), In at 2.23 Å (6 O)", "initial-state_shift_in_r²SCAN_eV": 0.0, "shift_with_the_hole_eV": {"r²SCAN": -0.14, "LAK": -0.13, "HSE06": -0.13}}], "initial-state_shifts_of_all_its_atoms_in_r²SCAN_eV": {"In": {"atoms": 24, "standard_deviation": 0.32, "least": -0.93, "most": 0.6, "mean_by_neighbours,_where_three_or_more_have_them": {"the 5 with 5 O": 0.13, "the 18 with 6 O": -0.02}}, "Ga": {"atoms": 12, "standard_deviation": 0.14, "least": -0.18, "most": 0.26, "mean_by_neighbours,_where_three_or_more_have_them": {"the 6 with 4 O": -0.03, "the 6 with 5 O": 0.03}}, "Zn": {"atoms": 36, "standard_deviation": 0.38, "least": -0.83, "most": 1.25, "mean_by_neighbours,_where_three_or_more_have_them": {"the 30 with 4 O": 0.0, "the 4 with 5 O": -0.51}}, "O": {"atoms": 90, "standard_deviation": 0.36, "least": -1.17, "most": 0.59, "mean_by_neighbours,_where_three_or_more_have_them": {"the 4 with GaZn3": 0.06, "the 3 with In2Ga": -0.25, "the 6 with In2GaZn": 0.17, "the 4 with In2Zn": -0.76, "the 14 with In2Zn2": 0.02, "the 10 with In3Zn": -0.01, "the 3 with InGa2Zn": 0.4, "the 7 with InGaZn": -0.11, "the 9 with InGaZn2": 0.09, "the 14 with InZn3": -0.12}}}, "mean_binding_energy_of_O_1s_less_a_metal_line's,_less_the_same_in_its_crystalline_oxide_eV": {"In 3d, against In₂O₃": {"r²SCAN": 0.04, "LAK": 0.01, "HSE06": 0.02}, "Ga 2p, against β-Ga₂O₃": {"r²SCAN": -0.4, "LAK": -0.42, "HSE06": -0.41}, "Zn 2p, against ZnO": {"r²SCAN": -0.41, "LAK": -0.4, "HSE06": -0.37}}, "mean_seconds_for_one_hole_on_16_vCPUs,_with_the_last_two_starting_from_r²SCAN's_orbitals": {"the start in PBEsol": 225, "r²SCAN": 354, "LAK": 443, "HSE06": 2549}, "run_times": ["r²SCAN ground state, with core levels and field gradients, in VASP (162 atoms): 709 s on 16 vCPUs (AMD EPYC).", "single points with a core hole in r²SCAN, then LAK, then HSE06, in VASP, 14 runs (162 atoms): 2,735 to 5,862 s each on 16 vCPUs (AMD EPYC, Intel Xeon).", "LAK ground state, with core levels and field gradients, in VASP (162 atoms): 606 s on 16 vCPUs (AMD EPYC).", "HSE06 ground state, with core levels and field gradients, in VASP (162 atoms): 3,773 s on 16 vCPUs (AMD EPYC)."]}